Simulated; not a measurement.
{"formula": "CsOH", "space_group": "Cmc2_1", "property": "the formation energy and the cohesive energy", "method": {"name": "the RPA on formation and cohesion, starting from the crystal as relaxed in r²SCAN", "program": "VASP 6.6.1", "as_run": ["VASP calculated the energy by the RPA, with exact exchange, on r²SCAN's orbitals, for the structure that r²SCAN relaxed, and moved no atom."], "by_quantity": ["formation energy: RPA"], "in_general": "Exact exchange plus correlation in the random-phase approximation (RPA), on r²SCAN's orbitals, for the relaxed crystal, its elements and most free atoms, without vibrations. It takes metals and magnets. In our tests it missed 41 measured formation enthalpies by 0.05 eV per atom on average, and r²SCAN by 0.07. Twelve light insulators' cohesive energies were 0.1 to 0.4 eV per atom below the measurements in Goldzak et al. (2022). VASP gives the exchange and correlation energies. In a second check, our DFT code repeats them for the crystal and most elements, but no free atom. Our own scripts combine and extrapolate runs with several cutoffs, k-meshes, boxes and frozen cores.", "caveats": ["In our tests the RPA bound most nonmagnetic oxides and fluorides too weakly, usually by under 0.1 eV per atom, and at worst by about 0.2.", "The error is judged from the changes with the k-mesh and from tests against a second program. It leaves out the RPA's own error.", "The RPA's orbitals, r²SCAN's and not PBEsol's, were chosen here partly because they matched measured energies and volumes slightly better, in tests that may have included this crystal.", "At room temperature it is in Cmcm, with each H in one of two places at random. This is an ordered model of it."]}, "notes": ["VASP calculated the energy by the RPA, with exact exchange, on r²SCAN's orbitals, for the structure that r²SCAN relaxed, and moved no atom.", "The error is judged from the changes with the k-mesh and from tests against a second program. It leaves out the RPA's own error. Between two forms of one formula the elements cancel, which usually leaves an error of 0.01 to 0.025 eV per atom. The calculations went as far as 64 k-points for CsOH, with reduced cutoffs on the finest mesh."], "values": {"formation_energy_by_the_RPA_in_eV_per_atom": -1.43, "cohesive_energy_by_the_RPA_in_eV_per_atom": null}, "structure": {"cell": {"a": 4.334, "b": 11.424, "c": 4.495}, "sites": [["Cs", "4a", 0, 0.1384, 0], ["O", "4a", 0, 0.4058, 0.0311], ["H", "4a", 0, 0.4651, 0.8765]], "relaxed_in": "r²SCAN", "starting_structure": "a calculated one from the Materials Project"}, "notes_on_the_results": {"notes": ["Formation energy by the RPA: −1.43 ± 0.03 eV per atom, from bcc Cs (space group Im-3m), O₂ molecules and H₂ molecules, whose energies were found beforehand. Solid Cs is as r²SCAN+rVV10 relaxed it.", "r²SCAN itself gives a formation energy of −1.405 eV per atom. In our tests the RPA bound most nonmagnetic oxides and fluorides too weakly, usually by under 0.1 eV per atom, and at worst by about 0.2.", "There is no cohesive energy by the RPA, since this set-up has no energy for a free atom of Cs. r²SCAN itself gives a cohesive energy of 3.36 eV per atom."], "on_the_method": {"uncertainty_of_the_calculation": {"formation energy": "0.03 eV per atom"}}}, "run_times": {"this_calculation": ["Choice of k-meshes: 2 s on 4 vCPUs (AMD EPYC).", "VASP, r²SCAN ground state, 4 runs (6 atoms): from 27 s (3×3×3 k-mesh) to 59 s (864 k-points) on 16 vCPUs, summing to 2.8 min.", "VASP, RPA@r²SCAN total energy with its ground state (6 atoms, 2×2×2 k-mesh, 540 eV cutoff, all bands, 360 eV response cutoff): 11 min on 32 vCPUs (AMD EPYC).", "VASP, RPA@r²SCAN total energy at reduced cutoffs with its ground state, 2 runs (6 atoms, 400 eV cutoff, bands to 220 eV, 150 eV response cutoff): 55 s (2×2×2 k-mesh) and 3.1 min (3×3×3 k-mesh) on 16 vCPUs (AMD EPYC).", "VASP, RPA@r²SCAN total energy at reduced cutoffs with its ground state (6 atoms, 4×4×4 k-mesh, 400 eV cutoff, bands to 220 eV, 150 eV response cutoff): 9.9 min on 32 vCPUs (AMD EPYC).", "Together these used 13 vCPU-hours."]}}